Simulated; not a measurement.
{"formula": "La2Pd4InGe3", "space_group": "P-4m2", "property": "plasma frequency and Fermi velocity", "method": {"name": "r²SCAN", "program": "The DFT code and BoltzTraP2 26.3.1", "known_error": "In our tests on 28 metals, its plasma frequencies missed the measured ones by 13% in the median and were mostly too high, most of all in the magnets Fe and FeSn, at 1.7 and 2.6 times the measured."}, "notes": ["BoltzTraP2 interpolated the bands from 1650 irreducible k-points. The sums over the Fermi surface are at 300 K, without spin–orbit coupling. The plasma frequency is Drude's, unscreened. All electrons are taken to have one mean free path λ, which isn't calculated. Correlations that make electrons heavier are left out."], "values": {"plasma_frequency_eV": 4.35, "rms_fermi_velocity_1e5_m_per_s": 5.13, "resistivity_times_mean_free_path_1e-16_ohm_m2": 14.3, "lowest_plasma_frequency_eV": 3.46, "highest_plasma_frequency_eV": 4.73, "resistivity_times_mean_free_path_along_best_axis_1e-16_ohm_m2": 11.9, "resistivity_times_mean_free_path_along_worst_axis_1e-16_ohm_m2": 24.1}, "structure": {"cell": {"a": 4.36, "c": 10.627}, "sites": [["La", "2g", 0, 0.5, 0.2418], ["Pd", "1a", 0, 0, 0], ["Pd", "1b", 0.5, 0.5, 0], ["Pd", "2g", 0, 0.5, 0.6439], ["In", "1c", 0.5, 0.5, 0.5], ["Ge", "1d", 0, 0, 0.5], ["Ge", "2g", 0, 0.5, 0.8767]], "relaxed_in": "r²SCAN", "starting_structure": "a calculated one from the Alexandria database"}, "ground_state": {"method": "r²SCAN", "program": "dft", "energy_above_hull_meV_per_atom": 13, "magnetic_order": "none"}, "notes_on_the_results": {"notes": ["The plasma frequency is 4.73 eV in the ab plane and 3.46 along c, with a root mean square of 4.35. On their own k-mesh, these sums have 0.56 states per eV and atom at the Fermi level.", "The resistivity times λ is 11.9 × 10⁻¹⁶ Ω m² in the ab plane and 24.1 along c, with a harmonic mean of 14.3."]}, "run_times": {"this_property": ["r²SCAN single point with band energies (10 atoms, 256 k-points, bands at 50 k-points): 33 s on 4 vCPUs (AMD EPYC).", "r²SCAN single point with band energies, 9 runs (10 atoms, 256 k-points): from 14 s (bands at 105 k-points) to 43 s (bands at 825 k-points) on 16 vCPUs (AMD EPYC), summing to 4.5 min.", "BoltzTraP2, band interpolation and Boltzmann transport, 5 runs (10 atoms, 7 bands): from 5 s (50 irreducible k-points) to 32 s (1,650 irreducible k-points) on 4 vCPUs (AMD EPYC), summing to 61 s.", "Together these used 79 vCPU-minutes."]}}